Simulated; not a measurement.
{"material": "amorphous Hf₇₃Al₂₇ oxide", "family": "amorphous high-κ oxides", "design": {"base": "Hf", "second": "Al", "second_percent": 27, "third": null, "third_percent": 0, "fourth": null, "fourth_percent": 0, "nitrogen": 0}, "nominal_atomic_percent": {"Al": 9.42, "Hf": 25.48, "O": 65.1}, "method": "The learned potential PET-MAD-S 1.6 cooled 6 melts of about 102 atoms (starting temperature 4000 to 4500 K) at 88 to 98 K/ps, with its pressure corrected to DFT's, to 45% of their starting temperature, and then to 300 K in a few ps. r²SCAN+rVV10 then relaxed each glass's atoms and volume at 0 K. Springs kept the hot anions from pairing. So fast a quench leaves more disorder than a real glass has, and the composition may really crystallise or unmix. VASP then calculated the cells in r²SCAN+rVV10 at one k-point, without spin. A cell counts as relaxed if no force is over 0.15 eV/Å. A learned potential proposes how the ions follow a strain or a field, and directions in which it slides are pinned. That can leave one cell's modulus a fifth too high. The moduli are Voigt's averages, an upper bound. Neighbours are counted within 1.32 times the cation's usual distance to its three nearest anions, and their means are over the cations. The mean bond length averages each kind of bond's median. The formation energy is from the elements' crystals and molecules, whose runs had their own cutoff and k-meshes, with no correction. The electrons' responses are plain r²SCAN's. The spectrum is of independent electrons on a finer mesh, with the empty bands raised by HSE06's shift. Tauc's line is fitted where α is 30,000 to 200,000 per cm, and no gap is given where it ends well below the cells' lowest transitions. The index is at 633 nm, from ε∞ in a finite field, with that spectrum's dispersion.", "check_against_measurements": {"summary": "Against measurements on dense films and bulk glasses of oxides and oxynitrides, this method's mean error, and its root-mean-square error in a change, were: density 1% low and 5% (45 cases); Young's modulus 18% low and 21% (29 cases); index 1% high and 3% (34 cases); dielectric constant κ 3% low and 37% (76 cases); Tauc gap 13% low and 23% (31 cases, and 1 with no value). Over amorphous materials of all sorts, they were 1% high and 2% for 50 bond lengths, and 1% high and 13% for 53 coordination numbers. No formation energy or thermal conductivity was compared.", "properties": {"density": {"bar": "met", "least_change_taken_as_resolved": "12%"}, "Young's modulus": {"bar": "missed, with an error in a change of 21% (23% among films), against a bar of 11% and 64% for predicting no change", "least_change_taken_as_resolved": "26%"}, "refractive index": {"bar": "missed, with an error in a change of 4.1% among films, against a bar of 3.5% and 19% for predicting no change", "least_change_taken_as_resolved": "7%"}, "dielectric constant κ": {"bar": "missed, with an error in a change of 37% (45% among films), against a bar of 15% and 90% for predicting no change", "least_change_taken_as_resolved": "57%"}, "Tauc gap": {"bar": "missed, with an error in a change of 23%, against a bar of 9% and 39% for predicting no change", "least_change_taken_as_resolved": "26%"}, "mean bond length": {"bar": "missed, with an error in a change of 2.7% among films, against a bar of 2% and 22% for predicting no change", "least_change_taken_as_resolved": "4%"}, "mean coordination number": {"bar": "missed, with an error in a change of 13% (15% among films), against a bar of 10% and 69% for predicting no change", "least_change_taken_as_resolved": "17%"}}}, "density_g_per_cm3": {"mean": 8.13, "standard_error": 0.081, "cells": 6}, "youngs_modulus_gpa": {"mean": 154.671, "standard_error": 7.584, "cells": 6}, "refractive_index": {"mean": 2.003, "standard_error": 0.008, "cells": 4}, "static_dielectric_constant": {"mean": 16.032, "standard_error": 0.829, "cells": 4}, "tauc_gap_ev": {"mean": 5.555, "standard_error": 0.068, "cells": 4}, "mean_coordination": {"mean": 5.967, "standard_error": 0.059, "cells": 6}, "mean_bond_length_angstrom": {"mean": 2.044, "standard_error": 0.003, "cells": 6}, "formation_energy_ev_per_atom": {"mean": -3.598, "standard_error": 0.004, "cells": 6}, "reuss_lower_bound_on_youngs_modulus_gpa": 138.779, "neighbours": {"Al": {"O": {"number": 4.741, "median_distance_angstrom": 1.82}}, "Hf": {"O": {"number": 6.426, "median_distance_angstrom": 2.106}}, "O": {"Al": {"number": 0.693, "median_distance_angstrom": 1.82}, "Hf": {"number": 2.509, "median_distance_angstrom": 2.106}}}, "spectrum": {"note": "Near and below the gap it includes the defect states that so fast a quench leaves.", "photon_energy_ev": [4.6, 5.1, 5.6, 6.1, 6.6, 7.1, 7.6, 8.1, 8.6], "epsilon_2": [0.0, 0.01, 0.068, 0.323, 1.081, 2.387, 3.597, 4.44, 4.662]}, "notes_on_the_results": {"remarks": ["HSE06's highest filled and lowest empty levels at Γ, which may be a defect's, lie 5.22, 5.72, 5.21, 4.72 eV apart in the cells. It puts the six levels on each side of the gap 1.12 eV further apart, on average, than r²SCAN does.", "Tauc's line is fitted to the cells' mean r²SCAN spectrum of independent electrons, raised by that much, where α is 30,000 to 200,000 cm⁻¹. α first reaches 10,000 cm⁻¹ at 5.70 eV and 100,000 cm⁻¹ at 6.45 eV.", "The cells' own indices are 2.016, 1.983, 2.017, 1.998, and those cells' mean density is 8.128 g/cm³."]}, "run_times": ["melt and quench on the learned potential PET-MAD-S 1.6, 6 runs (98 to 103 atoms): 4,710 to 4,910 s each on 4 vCPUs (AMD EPYC).", "r²SCAN+rVV10 relaxation in VASP, 6 runs (98 to 103 atoms): 224 to 498 s each on 16 vCPUs (AMD EPYC, Intel Xeon).", "r²SCAN response to a field in VASP, 4 runs (98 to 103 atoms): 670 to 1,364 s each on 16 vCPUs (AMD EPYC, Intel Xeon).", "r²SCAN+rVV10 force constants in VASP, 4 runs (98 to 103 atoms): 366 to 830 s each on 16 vCPUs (AMD EPYC).", "r²SCAN+rVV10 elastic constants in VASP, 6 runs (98 to 103 atoms): 756 to 1,774 s each on 16 vCPUs (AMD EPYC, Intel Xeon).", "HSE06 levels in VASP, 4 runs (98 to 103 atoms): 146 to 325 s each on 16 vCPUs (AMD EPYC, Intel Xeon).", "r²SCAN optical spectrum in VASP, 4 runs (98 to 103 atoms): 541 to 836 s each on 16 vCPUs (AMD EPYC, Intel Xeon)."]}